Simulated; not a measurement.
{"formula": "Mg(OH)2", "space_group": "P-3m1", "property": "the elastic constants, and the bulk, shear and Young's moduli", "method": {"name": "small strains, starting from the crystal as relaxed in revPBE+D3", "program": "our DFT code", "run_in": "revPBE+D3", "as_run": ["Our DFT code strained the relaxed crystal, in revPBE+D3."], "by_quantity": ["bulk modulus: revPBE+D3, Hill's mean"], "in_general": "The cell is strained slightly along each independent direction, its atoms are relaxed, and the elastic constants are read from the stresses, in the ground state's own method and magnetic order. The moduli are Hill's means for a dense polycrystal at 0 K. They say how a perfect crystal gives at first, and nothing of when it yields or breaks. Our DFT code, VASP or ABINIT gives the forces and stresses, and our own scripts fit the constants to them. Outside our DFT code they also relax the atoms, and they correct VASP's stress for its cutoff."}, "notes": ["Our DFT code strained the relaxed crystal, in revPBE+D3."], "values": {"bulk_modulus_in_GPa": 58, "shear_modulus_in_GPa": 46, "Young's_modulus_in_GPa": 108}, "structure": {"cell": {"a": 3.162, "c": 4.562}, "sites": [["Mg", "1a", 0, 0, 0], ["O", "2d", "1/3", "2/3", 0.2287], ["H", "2d", "1/3", "2/3", 0.4406]], "relaxed_in": "revPBE+D3", "starting_structure": "a measured one from the Crystallography Open Database"}, "notes_on_the_results": {"notes": ["Elastic constants in GPa (atoms relaxed under strains of about 1%, x along a and y in the plane of a and b): C₁₁ = 163, C₁₂ = 44.1, C₁₃ = 15.3, C₃₃ = 84.7, C₄₄ = 33.5, C₁₄ = −3.2.", "A polycrystal, by Hill's mean: bulk modulus 58.2 GPa, shear modulus 45.5 GPa, Young's modulus 108 GPa, Poisson's ratio 0.19."]}, "run_times": {"this_calculation": ["Our DFT code, revPBE+D3 relaxation in a fixed cell for the elastic constants, 5 runs (5 atoms, 486 k-points): from 2 s (1 step) to 13 s (4 steps) on 4 vCPUs (Intel Xeon), summing to 38 s."]}}